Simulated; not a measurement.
{"formula": "TiMnPd4", "space_group": "C2/m", "property": "Bader charges", "method": {"name": "r²SCAN, with Bader's analysis of the density", "program": "our DFT code", "known_error": "In our tests on over 100 crystals, our DFT code's and VASP's mean charges of an element differed by 0.01 e in the median, and by about 0.3 e at most, in perchlorates, where our DFT code's match a calculation with all the electrons."}, "notes": ["A Bader charge is not an oxidation state: in a salt it's usually smaller, and in an alloy it also counts how the atoms share the space.", "Our own script averages the atoms' charges, and gives any maximum of the density on a bond between two like atoms of a non-metal or metalloid to those atoms.", "Electrons between the atoms, as in an electride, count as an atom's unless the density has a maximum there.", "The remaining notes are on the crystal's structure and ground state.", "r²SCAN can give a metal moments that are too large, or that the real one lacks, and can choose the wrong order."], "structure": {"cell": {"a": 9.138, "b": 3.562, "c": 5.824, "beta": 108.89}, "sites": [["Ti", "2a", 0, 0, 0], ["Mn", "2c", 0, 0, 0.5], ["Pd", "4i", 0.3418, 0, 0.167], ["Pd", "4i", 0.3401, 0, 0.6732]], "relaxed_in": "r²SCAN", "starting_structure": "a calculated one from the Alexandria database"}, "values": {"mean_charges_e": {"Ti": 1.56, "Mn": 0.83, "Pd": -0.6}, "mean_basin_volumes_Å3": {"Ti": 9.5, "Mn": 11.2, "Pd": 17.2}}, "ground_state": {"method": "r²SCAN", "program": "our DFT code", "energy_above_hull_meV_per_atom": 88, "magnetic_order": "antiferromagnetic"}, "run_times": {"this_property": ["Our DFT code, r²SCAN single point with Bader charges (12 atoms, 486 k-points, spin-polarised): 48 s on 16 vCPUs (AMD EPYC)."]}}